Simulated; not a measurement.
{"property": "core-level binding energies and their shifts (XPS)", "surface": "bare β-Si₃N₄(0001)", "species": "SiH2Cl2 (dichlorosilane), after a reaction on the surface. It is split into ClH2Si (bonded to the surface's N and Si) and Cl (bonded to the surface's Si). Within the adsorbate 1 Si–Cl bond opened.", "structure_from": "r²SCAN+rVV10 in our DFT code relaxed it, after a search with a learned potential. That search was for the whole adsorbate and met this product on the way, so other products may lie lower, and the barrier to it wasn't calculated. In that functional it lies at -4.00 eV from the clean slab and the free adsorbate.", "series": ["Core levels of the products of the adsorption of the chlorosilanes on bare β-Si₃N₄(0001), changing the number of Cl", "Core levels of the products of the adsorption of the disubstituted silanes, SiH2X2, on bare β-Si₃N₄(0001), changing the group X", "Core levels of the products of the adsorption of SiH2Cl2 on β-Si₃N₄(0001), changing how the surface is ended"], "slab": "The slab was cut from the bulk crystal, with five atomic planes. Its lowest layers are held at the bulk's places, and their cut bonds are capped with H. Its top was annealed with the learned potential PET-MAD-S 1.6, and r²SCAN+rVV10 then chose among several forms. Here its cell has 46 Si, 60 N, 20 H and 2 Cl in all, on 1.50 nm², which makes 0.67 of the added species per nm². This is the cleaved face, whose threefold Si and twofold N atoms have states in the gap. The crystal's own narrow channels run straight through the slab, to its held back. The clean face is metastable, as a rearranged form of a slab of 123 atoms lies about 1.5 eV lower in r²SCAN+rVV10.", "definition": "A binding energy is the energy that takes one electron out of that atom's core shell, with the other electrons relaxed and the nuclei held, as in the main line of an X-ray photoelectron spectrum (XPS). It counts from the clean face's vacuum level, with the substrate's own lines held where they are on the clean face, as spectra are aligned in practice. A measured spectrum counts from the sample's Fermi level, and so lies several eV lower, so it's the distances between the lines here, the substrate's included, that compare with one. A shift is this line less the other, so that a positive one is a higher binding energy. Its initial-state part is the change in the depth of the shell's Kohn–Sham level without a hole, and its final-state part is the rest, which is negative where the hole is better screened. Satellites, multiplets and vibrations are left out.", "method": "Plane-wave PAW DFT in VASP 6.6.1, in r²SCAN, HSE06 and PBEsol, all on that one structure, with a cutoff of 450 eV, real-space projectors, Gaussian smearing of 0.05 eV, the Γ point, and the Coulomb kernel cut off across the vacuum. The PAW files are Si_GW, N_GW, H and Cl_GW. Each energy is the difference of two self-consistent total energies, with and without the hole (ΔSCF). The hole is spherical and has no spin, and the rest of the core is frozen. The runs have no spin. The electron leaves the slab. Our own classical correction turns the thin slab, with a hole in every cell, into a thick solid with one hole. It treats the hole as a charge in a layered dielectric (after Komsa and Pasquarello, Phys. Rev. Lett. 110, 095505, 2013), whose permittivity is the slab's own answer to a field in r²SCAN. With a hole the bands' fillings are held, with few or no empty bands, so VASP's warnings of too few bands and of their order are expected. The energy is minimised until a step gains under 3 meV, or for at most 16 steps (twice, if those still gain over 30), in PBEsol from the ground state's orbitals, and then in each other functional from the last one's. That aims at the state which grows out of the ground state, though where the hole pulls an empty level down, electrons can drift into it. Charges are Bader's, from critic2, and count the hole's own. They're only a rough guide to a shift, since a hole makes its atom's basin swell, and the border between two atoms of one element moves easily. So a species' gain of Bader electrons overstates what the hole draws from the slab, most of all where its atom is bonded to the surface. A bond here is a distance within about 0.4 Å of the sum of two covalent radii. For H that is 0.3 Å, so a line's fragment may be named without an H that bridges to the surface.", "scale": "The calculation gives only differences, so each functional is made to match one measured line of each element, which no shift depends on: Si 2p3/2 at 107.1 eV in SiH4 gas (our estimate from the 107.3 eV that Ozaki et al., 2016 give for Si 2p, which we take for the doublet's centre); Cl 2p3/2 at 207.39 eV in HCl gas (as given by Beach, 1985); N 1s at 405.52 eV in NH3 gas (as given by Jana and Herbert, 2023).", "known_errors": "Our lab check was on OH, water and small molecules on oxides, half of them on TiO₂. r²SCAN missed 14 measured shifts between two lines of one element in one sample by 0.30 eV on average, or 11% of their mean size (HSE06 by 0.31 eV and PBEsol by 0.29 eV), and by 1.1 at most, and had the right sign in 14 of the 14 of 0.2 eV or more. It missed 4 distances between lines of unlike elements by 0.34 eV on average, or 0.16% (HSE06 by 0.26 eV and PBEsol by 0.53 eV), and by 0.5 at most. That met our own marks. It had no case like this one, with such a species on this sort of substrate, so these values' errors may be larger. On the molecules by which we chose the PAW files, r²SCAN's shifts differed on average from those of all-electron PySCF, whose whole core relaxes, by 0.18 eV for Si (7%; 6 molecules; 0.11 eV in the final-state part alone), 0.09 eV for Cl (3%; 7 molecules; 0.03 eV in the final-state part alone) and 0.04 eV for N (1%; 8 molecules; 0.02 eV in the final-state part alone). In tests on a few insulators and semiconductors, a line moved by 0.03 eV on average and 0.16 at most with the holes twice as far apart, at the same coverage (21 holes, in PBEsol); by 0.03 eV on average and 0.10 at most with a thicker slab (9 holes, in PBEsol); by 0.01 eV on average and 0.08 at most with a finer k-mesh (15 holes, in PBEsol); by 0.03 eV on average and 0.13 at most with a cutoff of 600 eV and exact projectors (9 holes, in r²SCAN). Between our thin slabs of one compound, the distance of the substrate's own lines from each other varies by up to about 0.4 eV (0.7 in SrTiO₃). No shift of a surface species from a free molecule was checked against measurements, and such a one also has the error of the face's vacuum level. The lines are for this coverage, and include the field of the species in the other cells. In three PBEsol tests outside metals, a quarter of the coverage moved a line by 0.14 to 0.37 eV, or 14 to 27% of the species' change to the vacuum level. A line also depends on its structure: bonds 0.02 Å shorter moved one molecule's Hf 4f by 0.22 eV.", "substrate": {"about": "Its own lines are of a hole on one atom near the clean slab's middle, which is only 3 Å under its outermost atoms, moved by their initial-state shifts to the mean of that element's atoms there.", "binding_energy_eV": {"Si 2p3/2": {"r²SCAN": 106.81, "HSE06": 106.81, "PBEsol": 106.73}, "N 1s": {"r²SCAN": 402.64, "HSE06": 402.66, "PBEsol": 402.81}}, "standard_deviation_of_those_atoms'_levels_in_r²SCAN_eV": {"Si": 0.15, "N": 0.25}, "electronic_permittivity_in_the_slab's_middle_in_r²SCAN": 4.3, "change_of_the_vacuum_level_from_the_clean_face's_in_r²SCAN_eV": -0.37}, "lines": [{"line": "Si 2p3/2", "atom": "Si1", "which_is": "Si in ClH2Si, bonded to 2 H and Cl, and to N of the surface", "atoms_like_it_with_itself": 1, "bond_lengths_ang": {"H": [1.46, 1.47], "Cl": [2.17], "surface N": [1.71]}, "height_over_the_clean_face's_outermost_heavy_atom_ang": 1.2, "binding_energy_eV": {"r²SCAN": 107.77, "HSE06": 107.84, "PBEsol": 107.64}, "shifts": [{"from": "the substrate's own line", "eV": {"r²SCAN": 0.96, "HSE06": 1.03, "PBEsol": 0.92}, "initial-state_part_in_r²SCAN_eV": 0.71, "final-state_part_in_r²SCAN_eV": 0.25}, {"from": "free SiH2Cl2's Si bonded to 2 H and 2 Cl", "eV": {"r²SCAN": -1.07, "HSE06": -1.05, "PBEsol": -1.09}, "initial-state_part_in_r²SCAN_eV": 0.37, "final-state_part_in_r²SCAN_eV": -1.44}], "in_r²SCAN": {"bader_charge_without_and_with_the_hole_e": [2.76, 2.1], "species'_gain_of_bader_electrons_with_the_hole": 0.46, "correction_for_the_hole's_images_already_included_eV": 2.02}}, {"line": "Cl 2p3/2", "atom": "Cl2", "which_is": "Cl, bonded to Si of the surface", "atoms_like_it_with_itself": 1, "bond_lengths_ang": {"surface Si": [2.03]}, "height_over_the_clean_face's_outermost_heavy_atom_ang": 1.6, "binding_energy_eV": {"r²SCAN": 205.15, "HSE06": 205.12, "PBEsol": 205.17}, "shifts": [{"from": "free SiH2Cl2's Cl bonded to Si", "eV": {"r²SCAN": -1.3, "HSE06": -1.32, "PBEsol": -1.29}, "initial-state_part_in_r²SCAN_eV": 0.1, "final-state_part_in_r²SCAN_eV": -1.4}], "in_r²SCAN": {"bader_charge_without_and_with_the_hole_e": [-0.75, 0.01], "species'_gain_of_bader_electrons_with_the_hole": 0.21, "correction_for_the_hole's_images_already_included_eV": 2.05}}, {"line": "Cl 2p3/2", "atom": "Cl3", "which_is": "Cl in ClH2Si, bonded to Si, and to Si of the surface", "atoms_like_it_with_itself": 1, "bond_lengths_ang": {"Si": [2.17], "surface Si": [2.3]}, "height_over_the_clean_face's_outermost_heavy_atom_ang": 1.7, "binding_energy_eV": {"r²SCAN": 206.56, "HSE06": 206.53, "PBEsol": 206.48}, "shifts": [{"from": "free SiH2Cl2's Cl bonded to Si", "eV": {"r²SCAN": 0.11, "HSE06": 0.1, "PBEsol": 0.02}, "initial-state_part_in_r²SCAN_eV": 1.83, "final-state_part_in_r²SCAN_eV": -1.72}], "in_r²SCAN": {"bader_charge_without_and_with_the_hole_e": [-0.76, -0.05], "species'_gain_of_bader_electrons_with_the_hole": 0.24, "correction_for_the_hole's_images_already_included_eV": 2.05}}, {"line": "Si 2p3/2", "atom": "Si4", "which_is": "surface Si bonded to 3 N, and to Cl of the species", "atoms_like_it_with_itself": 1, "bond_lengths_ang": {"N": [1.61, 1.74, 1.77], "species Cl": [2.3]}, "height_over_the_clean_face's_outermost_heavy_atom_ang": -0.3, "binding_energy_eV": {"r²SCAN": 107.32, "HSE06": 107.39, "PBEsol": 107.21}, "shifts": [{"from": "the substrate's own line", "eV": {"r²SCAN": 0.51, "HSE06": 0.58, "PBEsol": 0.48}, "initial-state_part_in_r²SCAN_eV": 0.55, "final-state_part_in_r²SCAN_eV": -0.04}], "in_r²SCAN": {"bader_charge_without_and_with_the_hole_e": [2.97, 2.75], "correction_for_the_hole's_images_already_included_eV": 1.86}}, {"line": "Si 2p3/2", "atom": "Si5", "which_is": "surface Si bonded to 3 N, and to Cl of the species", "atoms_like_it_with_itself": 1, "bond_lengths_ang": {"N": [1.72, 1.74, 1.77], "species Cl": [2.03]}, "height_over_the_clean_face's_outermost_heavy_atom_ang": -0.2, "binding_energy_eV": {"r²SCAN": 107.96, "HSE06": 107.99, "PBEsol": 107.82}, "shifts": [{"from": "the substrate's own line", "eV": {"r²SCAN": 1.15, "HSE06": 1.18, "PBEsol": 1.09}, "initial-state_part_in_r²SCAN_eV": 1.11, "final-state_part_in_r²SCAN_eV": 0.04}], "in_r²SCAN": {"bader_charge_without_and_with_the_hole_e": [3.04, 2.85], "correction_for_the_hole's_images_already_included_eV": 1.91}}, {"line": "N 1s", "atom": "N6", "which_is": "surface N bonded to 2 Si, and to Si of the species", "atoms_like_it_with_itself": 1, "bond_lengths_ang": {"Si": [1.74, 1.76], "species Si": [1.71]}, "height_over_the_clean_face's_outermost_heavy_atom_ang": -0.2, "binding_energy_eV": {"r²SCAN": 403.62, "HSE06": 403.64, "PBEsol": 403.74}, "shifts": [{"from": "the substrate's own line", "eV": {"r²SCAN": 0.98, "HSE06": 0.98, "PBEsol": 0.93}, "initial-state_part_in_r²SCAN_eV": 0.86, "final-state_part_in_r²SCAN_eV": 0.12}], "in_r²SCAN": {"bader_charge_without_and_with_the_hole_e": [-2.3, -1.73], "correction_for_the_hole's_images_already_included_eV": 1.91}}], "agreement_of_the_functionals": {"shifts_whose_sign_they_agree_on": 6, "shifts_whose_sign_they_disagree_on": 0, "other_shifts_within_0.1_eV_of_zero_in_one_or_more": 1, "their_mean_span": "0.07 eV, or 8% of the shifts' mean size"}, "clean_face's_top_atoms'_binding_energies_in_r²SCAN_eV": ["N bonded to 3 Si, 0.0 Å deep: 404.16", "Si bonded to 3 N, 0.5 Å deep: 107.24", "N bonded to 2 Si, 0.2 Å deep: 401.74", "Si bonded to 4 N, 1.6 Å deep: 106.64", "N bonded to 3 Si, 1.7 Å deep: 402.12", "N bonded to 3 Si, 1.7 Å deep: 402.98"], "structure": {"about": "In Å, with z along the outward normal. The atoms with lines are numbered, and the rest of the species and the slab's nearest atoms follow.", "cell_ang": [[13.158, 0.0, 0.0], [-6.579, 11.395, 0.0], [0.0, 0.0, 20.0]], "atoms": ["Si1 0.00 0.00 0.00", "Cl2 -2.87 -1.83 0.35", "Cl3 -1.11 1.80 0.49", "Si4 -1.67 2.76 -1.52", "Si5 -1.84 -1.90 -1.39", "N6 -0.73 -0.56 -1.44", "H 1.38 0.48 -0.10", "H -0.27 -0.86 1.16", "N -3.27 2.85 -1.44", "N -2.76 -1.89 -2.85", "N -1.01 1.88 -2.87", "Si -0.30 0.30 -2.91", "N -0.82 4.29 -1.24", "N -0.79 -3.33 -1.25", "N 3.32 -0.94 -1.43", "N 1.63 2.88 -1.44", "N 1.40 0.49 -2.87", "Si -4.17 2.91 -2.83", "Si -1.52 2.68 -4.36", "Si -1.66 -4.76 -1.68", "N -0.84 -0.51 -4.35", "Si 0.84 4.26 -1.68", "Si -1.86 -1.91 -4.35", "Si -1.63 5.74 -1.69", "N -5.08 -0.92 -1.47", "Si -4.52 -1.72 -2.83", "N 1.31 -2.28 -2.94", "Si 0.86 -3.37 -1.72", "N -3.24 -4.74 -1.44", "N -3.24 2.84 -4.36", "Si 2.08 2.08 -2.84", "Si 2.42 -0.92 -2.85"]}, "run_times": ["the ground state of a slab in VASP, in PBEsol and then r²SCAN and then HSE06, with its answer to a field (128 atoms): 1,030 s on 16 vCPUs (AMD EPYC).", "a core hole of a slab in VASP, in PBEsol and then r²SCAN and then HSE06, 6 runs (128 atoms): 652 to 906 s each on 16 vCPUs (AMD EPYC, Intel Xeon)."]}